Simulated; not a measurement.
{"formula": "GaO(OH)", "space_group": "Pmn2_1", "property": "second-order optical susceptibility", "method": {"name": "r²SCAN perturbation theory to third order, for the electrons at low frequency with the ions held", "program": "The DFT code, with our own scripts for the figures over directions", "known_error": "In our tests on 17 crystals with gaps over 1.5 eV in r²SCAN, a main entry was typically 15% from the one measured with infrared light and at worst 3 times it, in NaNO₂, and small entries were far rougher."}, "notes": ["The response has local fields but no excitons, and keeps r²SCAN's own gap, which is about 4.1 eV on its k-mesh, though a mesh can miss the band edges.", "d is half of χ⁽²⁾, in Voigt's notation with x, y and z along a, b and c. Symmetry, and Kleinman's at low frequency, gives the entries that aren't listed, and all change sign in the inverted crystal.", "A powder's d is Kurtz and Perry's root mean square over orientations, which ignores phase matching. The largest d is a size, without its sign.", "Miller's ratio is the powder's d over the cube of the mean linear susceptibility.", "The groups that contain hydrogen are held in one orientation here. In a real crystal such groups often turn or are disordered, which can average their share of the effect away.", "The remaining notes are on the crystal's structure and ground state.", "A real form can lie above another if it is made at high pressure or temperature. DFT can also misrank two forms, as r²SCAN puts rutile above anatase, and hcp Co above bcc.", "The gap in r²SCAN is typically 20 to 30% too narrow, by our tests."], "values": {"powder_d_pm_per_V": 0.75, "largest_d_with_pump_and_harmonic_polarised_alike_pm_per_V": 1.09, "light_polarised_for_that_d": "at θ = 53° from z and φ = 90° from x", "d_pm_per_V": {"d32": -0.91, "d31": 0.86, "d33": -0.19}, "refractive_indices_for_light_polarised": {"along a": 1.905, "along b": 1.918, "along c": 1.904}, "miller_ratio_pm_per_V": 0.041}, "measured": ["Measured on Ga2O3H2O (orthorhombic, Pnma): refractive index 1.84.", "Measured on GaO(OH) (Pnma): refractive index 1.827 (at 589 nm).", "Measured on Ga2O3(H2O) (orthorhombic, Pnma): refractive index 1.84 (single value)."], "structure": {"cell": {"a": 2.958, "b": 4.346, "c": 4.905}, "sites": [["Ga", "2a", 0, 0.2216, 0], ["O", "2a", 0, 0.0068, 0.3473], ["O", "2a", 0, 0.4983, 0.642], ["H", "2a", 0, 0.3117, 0.5184]], "relaxed_in": "r²SCAN", "starting_structure": "a calculated one from the Materials Project"}, "ground_state": {"method": "r²SCAN", "program": "dft", "energy_above_hull_meV_per_atom": 14, "magnetic_order": "none"}, "notes_on_the_results": {"notes": ["The remaining notes are on the crystal's structure and ground state.", "The crystal lies 14 meV per atom above another structure of this formula, a measured one (COD 2106422) in space group Pnma."]}, "run_times": {"this_property": ["r²SCAN DFPT Raman tensors and χ⁽²⁾ with their ground state (8 atoms, 96 k-points, 270-point k-mesh for the density and further k-points of its own for the field's response): 24 s on 16 vCPUs (AMD EPYC)."]}}